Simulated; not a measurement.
{"material": "amorphous Hf₀.₅Sc₀.₅O₁.₅N₀.₁₇ on monolayer MoTe₂", "family": "amorphous insulators on monolayer channels", "design": {"channel": "MoTe2", "host": "Hf", "guest": "Sc", "share": 0.5, "nitrogen": 0.1}, "what": "one periodic stack of amorphous Hf₀.₅Sc₀.₅O₁.₅N₀.₁₇ and monolayer MoTe₂, with two interfaces", "formula": "Hf27Mo12Sc27H8N9O85Te24", "method": "A stack is periodic, with one perfect trigonal prismatic sheet of 12 formula units between the two faces of a film of the insulator. The film was melted and quenched alone by the learned potential PET-MAD, with every mass set to 25 u, and four hydrogens on each face, which extra anions balance (two H₂O in an oxide). Restraints kept it within 21 Å, the anions apart, and each hydrogen on an anion near its face. That potential, with D3's dispersion, laid the sheet on the film and set the stack's height. Then r²SCAN+rVV10 relaxed its atoms for up to about eight steps at Γ, and r²SCAN at one other k-point lined up the sheet and the film's middle by the potentials at their atoms. The insulator's edges are medians over 6 cells of the glass alone, which PET-MAD quenched and r²SCAN relaxed. They are from PBE0 with 1/ε∞ of exact exchange, in one snapshot of PET-MAD's zero-point and 300 K vibrations. The sheet is cut from the 2H crystal, as r²SCAN+rVV10 relaxes that. Its edges are the free sheet's in HSE06, each moved as spin–orbit coupling moves r²SCAN's. The code is our DFT code, but for the crystal, the spin–orbit shifts and the glass's ε∞, which are VASP's.", "check_against_measurements": {"summary": "This method failed its check, against 20 barriers for holes by photoemission on MoS₂ and WS₂ of one or more layers. A change of insulator was 1.31 eV off (root mean square), where 0.5 was allowed and predicting no change gives 1.28. The values were 1.0 eV off, and the worst, one each of TiO₂ and ZnO, 2.5 eV. Three changes of channel on silica were 0.95 eV off, against 0.57. Six conduction edges by internal photoemission were from 0.4 eV too low to 1.4 eV too high. These figures are from before hydrogen was tethered to the anions in the melt. The channel's gap, which the barrier for electrons subtracts, is unchecked, as are the density, the permittivity and the bonds.", "properties": {}}, "caveats": ["The barriers rest on the dipoles of the film's faces, which the potential and the assumed amount of hydrogen set, and the standard errors leave that out. The potential feels no long-range field, and nothing keeps a film unpolarised. So a stack's barriers are for the film's middle, between faces whose own can differ by 2 eV. An insulator that is grown on a sheet may meet it quite differently, and its screening of the sheet's gap isn't included.", "A stack has a gap if r²SCAN gives it over 0.3 eV at its one k-point. The others are averaged in, and the mean is unsound if they are the majority.", "By our own rule, a cell is partly crystallised if its cations' strongest Bragg peak is over half a perfect crystal's. Glassy ones have 0.15 to 0.4 of it, and some lie between.", "The hybrid's gaps of these glasses can miss those of real films by about 2 eV either way. Silica's is 9.9 eV against a measured 8.9 (Afanas'ev and Stesmans, 2000).", "The quick quench leaves defects in some films, such as molecules of water, or silicon with under four anions."], "this_stack": {"electron_barrier_ev": 1.908, "hole_barrier_ev": 1.775, "r2scan_gap_at_one_k_point_ev": 1.496}, "mean_of_all_stacks": {"electron_barrier_ev": 1.89, "hole_barrier_ev": 1.794, "percent_with_a_gap": 100.0}, "partly_crystallised": false, "strongest_bragg_peak_of_the_cations": 0.287, "closest_pair_across_without_hydrogen": {"atoms": "Te–O", "angstrom": 2.88}, "hydrogens_on_no_anion": 0, "oxygens_with_two_or_more_hydrogens": 0, "quench_ps": 13.8, "structure_from_learned_potential": {"lattice_angstrom": [[12.271, 0.0, 0.0], [-6.135, 10.627, 0.0], [0.0, 0.0, 25.713]], "sites_fractional": [["Mo", 0.1904, 0.6858, 0.0614], ["Te", 0.8526, 0.352, 0.9908], ["Te", 0.8533, 0.3513, 0.1306], ["Mo", 0.3544, 0.018, 0.0589], ["Te", 0.0237, 0.6831, 0.9932], ["Te", 0.0213, 0.6863, 0.1303], ["Mo", 0.1858, 0.184, 0.0595], ["Te", 0.8528, 0.8563, 0.9928], ["Te", 0.8552, 0.8539, 0.1303], ["Mo", 0.354, 0.5176, 0.0604], ["Te", 0.0187, 0.1857, 0.9899], ["Te", 0.0215, 0.1868, 0.1302], ["Mo", 0.5203, 0.8515, 0.0604], ["Te", 0.1876, 0.5182, 0.991], ["Te", 0.1873, 0.5173, 0.1304], ["Mo", 0.5192, 0.3507, 0.0607], ["Te", 0.1866, 0.0174, 0.989], ["Te", 0.189, 0.018, 0.1285], ["Mo", 0.6862, 0.6857, 0.0609], ["Te", 0.3536, 0.3508, 0.9899], ["Te", 0.3516, 0.3495, 0.13], ["Mo", 0.8536, 0.0223, 0.0614], ["Te", 0.5203, 0.6846, 0.9903], ["Te", 0.5195, 0.6847, 0.1304], ["Mo", 0.6863, 0.1853, 0.0606], ["Te", 0.3542, 0.8502, 0.9898], ["Te", 0.3551, 0.8537, 0.1304], ["Mo", 0.853, 0.5178, 0.0615], ["Te", 0.5212, 0.1862, 0.9899], ["Te", 0.5186, 0.1836, 0.1298], ["Mo", 0.0215, 0.853, 0.0601], ["Te", 0.6864, 0.5183, 0.9921], ["Te", 0.6858, 0.5184, 0.1305], ["Mo", 0.0199, 0.352, 0.0604], ["Te", 0.6862, 0.0191, 0.9906], ["Te", 0.6855, 0.0187, 0.1307], ["N", 0.0261, 0.0481, 0.8566], ["O", 0.4968, 0.8762, 0.5759], ["Sc", 0.4712, 0.9312, 0.6591], ["Hf", 0.9167, 0.804, 0.3917], ["O", 0.5145, 0.6244, 0.7078], ["N", 0.8525, 0.666, 0.5519], ["Hf", 0.2221, 0.5419, 0.3381], ["Hf", 0.6498, 0.7519, 0.6589], ["Hf", 0.787, 0.5998, 0.835], ["Hf", 0.706, 0.2742, 0.6315], ["Sc", 0.496, 0.4534, 0.6084], ["O", 0.1166, 0.4031, 0.559], ["N", 0.0772, 0.8675, 0.431], ["Hf", 0.9815, 0.4976, 0.6599], ["O", 0.9726, 0.1317, 0.3211], ["N", 0.7392, 0.8465, 0.7323], ["O", 0.6702, 0.2989, 0.718], ["N", 0.6815, 0.8113, 0.57], ["O", 0.7261, 0.0084, 0.4914], ["O", 0.2912, 0.0226, 0.3793], ["O", 0.053, 0.6862, 0.6482], ["Hf", 0.9324, 0.2748, 0.5679], ["O", 0.3093, 0.8384, 0.8247], ["Sc", 0.7954, 0.0159, 0.3534], ["O", 0.5949, 0.071, 0.7875], ["O", 0.1155, 0.0869, 0.2309], ["O", 0.5297, 0.7614, 0.468], ["Sc", 0.0722, 0.2663, 0.3719], ["Sc", 0.9966, 0.0037, 0.2856], ["Hf", 0.5298, 0.2255, 0.5135], ["O", 0.4021, 0.2254, 0.4581], ["O", 0.6556, 0.421, 0.8631], ["Sc", 0.3378, 0.5785, 0.6751], ["O", 0.7505, 0.7005, 0.4396], ["O", 0.1492, 0.6845, 0.7545], ["O", 0.3157, 0.6741, 0.5262], ["O", 0.0301, 0.8867, 0.3269], ["Sc", 0.3033, 0.6916, 0.4421], ["O", 0.1367, 0.5445, 0.4539], ["O", 0.1564, 0.1375, 0.5941], ["O", 0.4657, 0.6279, 0.6159], ["O", 0.4635, 0.1552, 0.8629], ["Hf", 0.251, 0.0286, 0.5901], ["O", 0.8067, 0.3928, 0.405], ["O", 0.8052, 0.4729, 0.6482], ["O", 0.141, 0.4842, 0.6616], ["O", 0.0419, 0.4299, 0.3628], ["Hf", 0.7831, 0.2417, 0.4387], ["N", 0.8898, 0.8882, 0.6498], ["O", 0.7748, 0.9693, 0.8393], ["Sc", 0.6518, 0.9303, 0.7831], ["Sc", 0.1741, 0.1072, 0.7965], ["O", 0.865, 0.9405, 0.3998], ["Sc", 0.9372, 0.062, 0.461], ["Hf", 0.2617, 0.4031, 0.8106], ["O", 0.4076, 0.0627, 0.5477], ["O", 0.301, 0.4036, 0.4879], ["Sc", 0.1116, 0.5638, 0.5275], ["O", 0.6774, 0.5432, 0.7716], ["Hf", 0.978, 0.002, 0.5792], ["O", 0.3765, 0.6347, 0.3855], ["O", 0.5442, 0.5099, 0.4072], ["O", 0.1633, 0.7564, 0.5292], ["O", 0.5483, 0.117, 0.6503], ["O", 0.0079, 0.1658, 0.5293], ["Sc", 0.9359, 0.1158, 0.8125], ["O", 0.8826, 0.2979, 0.6443], ["O", 0.4006, 0.1889, 0.7712], ["N", 0.895, 0.6323, 0.3747], ["O", 0.9613, 0.6017, 0.8311], ["Hf", 0.9057, 0.7221, 0.6286], ["O", 0.523, 0.3605, 0.666], ["Sc", 0.8209, 0.486, 0.5312], ["O", 0.6731, 0.0955, 0.3775], ["Sc", 0.1659, 0.8546, 0.363], ["Hf", 0.0076, 0.4703, 0.8111], ["Hf", 0.0814, 0.3496, 0.7188], ["O", 0.3764, 0.971, 0.7222], ["O", 0.652, 0.4193, 0.4789], ["Sc", 0.3129, 0.6973, 0.7878], ["Hf", 0.8573, 0.0314, 0.6861], ["Hf", 0.688, 0.9844, 0.5724], ["O", 0.1858, 0.0113, 0.5135], ["O", 0.7002, 0.7022, 0.8452], ["O", 0.2572, 0.5051, 0.7464], ["O", 0.2989, 0.1187, 0.6598], ["O", 0.182, 0.6941, 0.376], ["Sc", 0.3445, 0.8649, 0.5384], ["Sc", 0.2203, 0.2276, 0.6683], ["O", 0.6541, 0.9407, 0.6574], ["O", 0.0523, 0.3069, 0.8002], ["O", 0.9553, 0.585, 0.4788], ["Hf", 0.4871, 0.6997, 0.5458], ["Sc", 0.8563, 0.8663, 0.8666], ["O", 0.8674, 0.0747, 0.6055], ["O", 0.0617, 0.8834, 0.5916], ["Sc", 0.2074, 0.3124, 0.5497], ["O", 0.214, 0.9791, 0.8191], ["O", 0.8383, 0.3253, 0.8317], ["Hf", 0.7537, 0.2385, 0.7671], ["Sc", 0.5567, 0.6859, 0.4045], ["O", 0.1127, 0.1477, 0.4244], ["O", 0.0352, 0.198, 0.6741], ["O", 0.2484, 0.6101, 0.268], ["Hf", 0.4012, 0.0264, 0.8075], ["Hf", 0.9105, 0.8421, 0.7356], ["O", 0.894, 0.1717, 0.4142], ["O", 0.9887, 0.036, 0.7518], ["Hf", 0.461, 0.4143, 0.4748], ["O", 0.3071, 0.3845, 0.6264], ["O", 0.2719, 0.2564, 0.8447], ["Hf", 0.2061, 0.8097, 0.6932], ["O", 0.4016, 0.883, 0.4603], ["O", 0.8593, 0.6741, 0.7049], ["Sc", 0.1081, 0.7932, 0.8037], ["Sc", 0.0413, 0.8062, 0.5094], ["O", 0.6062, 0.1421, 0.4674], ["O", 0.3498, 0.7494, 0.689], ["O", 0.2956, 0.896, 0.6212], ["Hf", 0.7464, 0.7267, 0.5183], ["O", 0.7269, 0.164, 0.5757], ["Sc", 0.7241, 0.5184, 0.4114], ["O", 0.8154, 0.1179, 0.7468], ["Sc", 0.6908, 0.4948, 0.6988], ["O", 0.5014, 0.7638, 0.7948], ["O", 0.6192, 0.867, 0.38], ["Hf", 0.9947, 0.5497, 0.4048], ["O", 0.2266, 0.387, 0.3382], ["O", 0.4414, 0.3266, 0.5495], ["O", 0.9125, 0.9074, 0.5107], ["O", 0.9294, 0.7938, 0.8088], ["O", 0.0995, 0.8691, 0.7292], ["O", 0.9579, 0.4759, 0.5775], ["O", 0.6621, 0.3342, 0.5675], ["O", 0.4452, 0.482, 0.817], ["O", 0.5542, 0.5788, 0.5235], ["O", 0.8775, 0.3212, 0.5018], ["O", 0.684, 0.6127, 0.6368], ["O", 0.2179, 0.279, 0.7442], ["N", 0.2025, 0.5388, 0.8409], ["O", 0.7989, 0.9138, 0.287], ["N", 0.9526, 0.4123, 0.7368], ["Hf", 0.222, 0.0716, 0.4387], ["O", 0.8678, 0.7115, 0.9037], ["Sc", 0.4572, 0.3015, 0.8355], ["Sc", 0.4609, 0.1813, 0.6995], ["Hf", 0.5814, 0.9474, 0.4418], ["Sc", 0.5746, 0.6435, 0.7835], ["H", 0.7319, 0.8421, 0.27], ["H", 0.6067, 0.1007, 0.3598], ["H", 0.1753, 0.1745, 0.2265], ["H", 0.2354, 0.5773, 0.2332], ["H", 0.682, 0.3643, 0.8764], ["H", 0.0819, 0.09, 0.8882], ["H", 0.2175, 0.5697, 0.8786], ["H", 0.9485, 0.721, 0.9124]]}, "structure_after_r2scan": {"lattice_angstrom": [[12.271, 0.0, 0.0], [-6.135, 10.627, 0.0], [0.0, 0.0, 25.713]], "sites_fractional": [["Mo", 0.2452, 0.7333, 0.0593], ["Te", 0.9085, 0.3989, 0.989], ["Te", 0.9098, 0.3982, 0.1301], ["Mo", 0.4107, 0.0631, 0.0584], ["Te", 0.0773, 0.7311, 0.9907], ["Te", 0.0774, 0.7326, 0.1294], ["Mo", 0.2413, 0.2308, 0.0594], ["Te", 0.9066, 0.9002, 0.9916], ["Te", 0.9092, 0.8982, 0.1297], ["Mo", 0.4112, 0.5636, 0.0595], ["Te", 0.0753, 0.2318, 0.9892], ["Te", 0.0762, 0.2336, 0.1298], ["Mo", 0.5752, 0.8966, 0.0593], ["Te", 0.2442, 0.5648, 0.9901], ["Te", 0.2432, 0.5646, 0.1281], ["Mo", 0.5712, 0.3924, 0.0616], ["Te", 0.243, 0.0647, 0.9887], ["Te", 0.2448, 0.0642, 0.1284], ["Mo", 0.7406, 0.7303, 0.0602], ["Te", 0.4094, 0.3957, 0.9895], ["Te", 0.4059, 0.3958, 0.1306], ["Mo", 0.9097, 0.0675, 0.0605], ["Te", 0.5764, 0.7304, 0.9889], ["Te", 0.5752, 0.7308, 0.13], ["Mo", 0.7428, 0.2326, 0.0599], ["Te", 0.4109, 0.8976, 0.988], ["Te", 0.41, 0.898, 0.1295], ["Mo", 0.9093, 0.564, 0.0602], ["Te", 0.5766, 0.2315, 0.9894], ["Te", 0.5742, 0.2271, 0.1304], ["Mo", 0.0761, 0.8987, 0.0593], ["Te", 0.7363, 0.5583, 0.9927], ["Te", 0.7412, 0.5629, 0.1302], ["Mo", 0.0746, 0.3977, 0.0591], ["Te", 0.7427, 0.0658, 0.9899], ["Te", 0.7413, 0.0646, 0.1297], ["N", 0.015, 0.0397, 0.8554], ["O", 0.4833, 0.8664, 0.5757], ["Sc", 0.4572, 0.9191, 0.6591], ["Hf", 0.9038, 0.7948, 0.3906], ["O", 0.5024, 0.6106, 0.7081], ["N", 0.8409, 0.6572, 0.5514], ["Hf", 0.2063, 0.532, 0.3384], ["Hf", 0.6366, 0.7409, 0.6591], ["Hf", 0.7759, 0.5895, 0.8372], ["Hf", 0.693, 0.2634, 0.6318], ["Sc", 0.4838, 0.4439, 0.6093], ["O", 0.1045, 0.3937, 0.5592], ["N", 0.0631, 0.8578, 0.4305], ["Hf", 0.9676, 0.487, 0.6609], ["O", 0.963, 0.1181, 0.3212], ["N", 0.724, 0.8339, 0.7331], ["O", 0.6568, 0.2884, 0.7185], ["N", 0.667, 0.8014, 0.569], ["O", 0.7127, 0.9983, 0.4909], ["O", 0.279, 0.0118, 0.3798], ["O", 0.0402, 0.6753, 0.6477], ["Hf", 0.9199, 0.2647, 0.5681], ["O", 0.2944, 0.8253, 0.8246], ["Sc", 0.7833, 0.0052, 0.3532], ["O", 0.5802, 0.059, 0.7876], ["O", 0.1044, 0.0741, 0.2284], ["O", 0.5122, 0.7494, 0.4675], ["Sc", 0.0606, 0.2551, 0.3719], ["Sc", 0.9821, 0.9907, 0.2827], ["Hf", 0.5174, 0.2155, 0.5133], ["O", 0.3887, 0.2156, 0.4587], ["O", 0.6409, 0.4122, 0.8656], ["Sc", 0.3254, 0.5671, 0.6753], ["O", 0.7387, 0.6907, 0.4393], ["O", 0.1366, 0.674, 0.7535], ["O", 0.3016, 0.6642, 0.5267], ["O", 0.0166, 0.8763, 0.3262], ["Sc", 0.2925, 0.6818, 0.4425], ["O", 0.1253, 0.5351, 0.4539], ["O", 0.1465, 0.1287, 0.5939], ["O", 0.4529, 0.6179, 0.6161], ["O", 0.4475, 0.1425, 0.8644], ["Hf", 0.2396, 0.0193, 0.5905], ["O", 0.7932, 0.3826, 0.4051], ["O", 0.7916, 0.4612, 0.649], ["O", 0.1271, 0.4739, 0.6624], ["O", 0.0271, 0.4182, 0.3636], ["Hf", 0.7708, 0.2315, 0.4382], ["N", 0.8737, 0.8767, 0.6492], ["O", 0.7632, 0.9577, 0.8397], ["Sc", 0.6388, 0.9179, 0.7839], ["Sc", 0.1607, 0.096, 0.7965], ["O", 0.8508, 0.9296, 0.4006], ["Sc", 0.924, 0.0521, 0.4611], ["Hf", 0.2493, 0.3912, 0.8112], ["O", 0.3955, 0.0538, 0.5479], ["O", 0.288, 0.3951, 0.488], ["Sc", 0.098, 0.5526, 0.5276], ["O", 0.6701, 0.5344, 0.7731], ["Hf", 0.9674, 0.9939, 0.5792], ["O", 0.3629, 0.6238, 0.3849], ["O", 0.5305, 0.4993, 0.4078], ["O", 0.1481, 0.7447, 0.5304], ["O", 0.5365, 0.1053, 0.651], ["O", 0.997, 0.1565, 0.5295], ["Sc", 0.9215, 0.1051, 0.8118], ["O", 0.8691, 0.2863, 0.645], ["O", 0.3909, 0.1784, 0.7724], ["N", 0.8798, 0.621, 0.3751], ["O", 0.9479, 0.589, 0.8311], ["Hf", 0.894, 0.7128, 0.6284], ["O", 0.5094, 0.3489, 0.6663], ["Sc", 0.8065, 0.4748, 0.5316], ["O", 0.66, 0.0841, 0.3773], ["Sc", 0.1534, 0.8447, 0.3628], ["Hf", 0.9923, 0.4549, 0.8124], ["Hf", 0.069, 0.3389, 0.719], ["O", 0.3622, 0.9598, 0.7223], ["O", 0.6388, 0.4082, 0.4793], ["Sc", 0.3003, 0.6851, 0.7876], ["Hf", 0.8445, 0.0212, 0.6855], ["Hf", 0.6745, 0.9747, 0.5725], ["O", 0.1732, 0.9993, 0.5133], ["O", 0.6897, 0.6915, 0.8474], ["O", 0.2445, 0.4928, 0.7465], ["O", 0.2867, 0.1078, 0.6604], ["O", 0.1678, 0.6835, 0.3763], ["Sc", 0.3298, 0.8541, 0.5387], ["Sc", 0.2087, 0.2173, 0.6684], ["O", 0.642, 0.9299, 0.6568], ["O", 0.0393, 0.2961, 0.8003], ["O", 0.9415, 0.5718, 0.479], ["Hf", 0.4742, 0.6898, 0.5461], ["Sc", 0.848, 0.8578, 0.8673], ["O", 0.8542, 0.0649, 0.6049], ["O", 0.0492, 0.8752, 0.5921], ["Sc", 0.1953, 0.3026, 0.5502], ["O", 0.2007, 0.9672, 0.818], ["O", 0.8228, 0.31, 0.8321], ["Hf", 0.7392, 0.2259, 0.7672], ["Sc", 0.5418, 0.675, 0.4039], ["O", 0.1, 0.1372, 0.4249], ["O", 0.0231, 0.1869, 0.6737], ["O", 0.2294, 0.6004, 0.2685], ["Hf", 0.3878, 0.015, 0.8087], ["Hf", 0.8973, 0.8315, 0.7362], ["O", 0.882, 0.1613, 0.4131], ["O", 0.9753, 0.0253, 0.7513], ["Hf", 0.447, 0.4041, 0.4753], ["O", 0.2941, 0.3755, 0.6274], ["O", 0.259, 0.245, 0.8454], ["Hf", 0.1926, 0.7992, 0.6931], ["O", 0.3881, 0.8736, 0.4605], ["O", 0.8463, 0.6641, 0.7043], ["Sc", 0.096, 0.781, 0.8039], ["Sc", 0.0284, 0.7964, 0.5095], ["O", 0.5941, 0.1333, 0.4674], ["O", 0.3379, 0.7384, 0.6894], ["O", 0.283, 0.8856, 0.6211], ["Hf", 0.7337, 0.7168, 0.5179], ["O", 0.7147, 0.1555, 0.5749], ["Sc", 0.7096, 0.5071, 0.4117], ["O", 0.8008, 0.1049, 0.7468], ["Sc", 0.6779, 0.4848, 0.6994], ["O", 0.4883, 0.7508, 0.7953], ["O", 0.6078, 0.8566, 0.3805], ["Hf", 0.9814, 0.5395, 0.405], ["O", 0.2131, 0.3785, 0.3377], ["O", 0.4267, 0.3172, 0.5499], ["O", 0.8999, 0.8979, 0.5113], ["O", 0.9164, 0.7829, 0.8086], ["O", 0.0856, 0.8585, 0.7282], ["O", 0.9421, 0.4615, 0.5778], ["O", 0.6474, 0.3235, 0.5682], ["O", 0.4329, 0.4693, 0.8165], ["O", 0.5419, 0.5694, 0.5232], ["O", 0.8664, 0.3094, 0.5009], ["O", 0.6702, 0.6008, 0.6365], ["O", 0.2048, 0.267, 0.7447], ["N", 0.1898, 0.5263, 0.8409], ["O", 0.7854, 0.9017, 0.2869], ["N", 0.9381, 0.3992, 0.7376], ["Hf", 0.2098, 0.0612, 0.4389], ["O", 0.8693, 0.7117, 0.9042], ["Sc", 0.4439, 0.2907, 0.8368], ["Sc", 0.4489, 0.1698, 0.7004], ["Hf", 0.5678, 0.9378, 0.4417], ["Sc", 0.5639, 0.6327, 0.7845], ["H", 0.7159, 0.8334, 0.2693], ["H", 0.5956, 0.0923, 0.3592], ["H", 0.1718, 0.16, 0.2299], ["H", 0.229, 0.576, 0.233], ["H", 0.6645, 0.3554, 0.8815], ["H", 0.0684, 0.0819, 0.8875], ["H", 0.208, 0.5609, 0.878], ["H", 0.9508, 0.7214, 0.9121]]}, "definitions": "The barrier for holes is the channel's valence edge less the insulator's, and that for electrons is the insulator's conduction edge less the channel's. By our own rule, the glass's valence edge passes over one filled level for every 20 anions, which in oxides usually puts it 0.2 to 0.7 eV under the highest, and with nitrogen can put it further. Its conduction edge passes over up to as many empty levels that are spread over fewer than ten atoms.", "run_times": ["r²SCAN and HSE06 on the channel in our DFT code, 2 runs (3 to 12 atoms): 17 to 235 s each on 16 vCPUs (AMD EPYC, Intel Xeon).", "melt, quench and vibrations of the glass with PET-MAD, 6 runs (101 atoms): 1,598 to 2,360 s each on 4 vCPUs (AMD EPYC).", "r²SCAN relaxation of the glass in our DFT code, 6 runs (101 atoms): 128 to 354 s each on 16 vCPUs (AMD EPYC, Intel Xeon).", "levels of the glass in our DFT code, once with HSE06 and twice with dielectric-dependent PBE0, 6 runs (101 atoms): 364 to 923 s each on 16 vCPUs (AMD EPYC, Intel Xeon).", "melt and quench of the film with PET-MAD, 16 runs (156 atoms): 2,751 to 3,419 s each on 4 vCPUs (AMD EPYC).", "relaxation of the sheet on the film with PET-MAD and D3, 16 runs (192 atoms): 539 to 906 s each on 4 vCPUs (AMD EPYC).", "r²SCAN+rVV10 relaxation of the stack in our DFT code, 16 runs (192 atoms): 168 to 335 s each on 16 vCPUs (AMD EPYC, Intel Xeon)."]}